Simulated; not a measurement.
{"formula": "La2O2(SO4)", "space_group": "C2/c", "property": "point defect", "of": {"defect": "N on O's site", "site": ["O", "8f", 0.0888, 0.3657, 0.7931]}, "method": {"name": "r²SCAN supercell at one k-point, searched from several starting structures in PBEsol, relaxed in VASP, given its energies by single points in our DFT code, corrected for its size, and set against HSE06's band edges", "program": "VASP 6.6.1 for the supercells' structures, with our DFT code for their energies, our DFT code for the band edges and the permittivity, and pydefect 0.10.1 for the correction", "known_error": "Twenty-four acceptors' levels were 0.26 eV from measured ones on average, and mostly too deep; formation energies were 0.5 eV off for Schottky and Frenkel pairs, nearly all in halides, and a like calculation of neutral oxygen vacancies was 0.8 eV off. All those tests but the oxygen vacancies' had VASP's energies for the supercells, and not our DFT code's. The cells weren't relaxed again in our DFT code, which would usually change the energies only slightly. A capture's relaxation and emission peak are more sensitive to that."}, "notes": ["The remaining notes are on the crystal's structure and ground state.", "The gap in r²SCAN is typically 20 to 30% too narrow, by our tests."], "caution": "Some of these results are doubtful; see the notes after them.", "values": {"host_band_gap_eV": 6.79, "stable_charges": null, "transition_levels": [{"charges": "+3/+2", "above_valence_band_eV": null, "below_conduction_band_eV": null}, {"charges": "+2/+1", "above_valence_band_eV": null, "below_conduction_band_eV": null}, {"charges": "+1/0", "above_valence_band_eV": null, "below_conduction_band_eV": null}, {"charges": "0/-1", "above_valence_band_eV": 1.89, "below_conduction_band_eV": 4.9}], "formation_energy_with_fermi_level_at_valence_band_top_eV": {"+3": null, "+2": null, "+1": null, "0": 3.61, "-1": 5.5}, "formation_energy_with_fermi_level_in_mid_gap_eV": 2.1, "growth_for_these_energies": {"favours_the_defect": "most", "chemical_potentials_from_elements_at_0_K_eV": {"N": -1.03, "O": -2.33}, "in_equilibrium_with": ["N₂ gas at 1000 K and 1 bar", "solid La₂O₂S from the Materials Project"]}, "unpaired_electrons": {"+3": null, "+2": null, "+1": 0, "0": 1, "-1": 0}, "capture_of_a_carrier": {"charge_before": 0, "captures": "electron", "zero_phonon_line_eV": 4.9, "relaxation_energy_eV": null, "mean_phonon_energy_meV": null, "huang_rhys_factor": null, "classical_barrier_to_nonradiative_capture_eV": null, "emission_peak_if_radiative_eV": null, "emission_width_at_300_K_eV": null}}, "structure": {"cell": {"a": 14.409, "b": 4.288, "c": 8.389, "beta": 107.05}, "sites": [["La", "8f", 0.1673, 0.0057, 0.0836], ["S", "4e", 0, 0.442, 0.25], ["O", "8f", 0.001, 0.2387, 0.3941], ["O", "8f", 0.0888, 0.3657, 0.7931], ["O", "8f", 0.2473, 0.4869, 0.6236]], "relaxed_in": "r²SCAN", "starting_structure": "a calculated one from the Materials Project"}, "ground_state": {"method": "r²SCAN", "program": "our DFT code", "energy_above_hull_meV_per_atom": 0, "magnetic_order": "none"}, "notes_on_the_results": {"notes": ["Charges from +3 to −1 were calculated, in a supercell of 72 atoms whose images lie 9.6 Å apart. There, at one mean-value k-point, away from Γ, VASP relaxed 20 defect structures with PBEsol, and then, with r²SCAN, the best at each charge that the defect held. A relaxation stops, often at its first step in the second functional, once it is predicted to gain under 4 meV more in the first or 8 meV in the second, and that gain is counted. One that runs out of steps may have up to 50 meV left. The size correction (after Kumagai and Oba) uses a static permittivity of 10.3 to 17.3 by axis. Of three sites it is on the one that is lowest at a charge of −1, by 0.11 and 1.29 eV in PBEsol. Its other charges were started only there, and on another site its levels may differ.", "Aligned by the mean electrostatic potential, HSE06's valence-band top lies 0.68 eV below r²SCAN's, and its conduction-band bottom 0.79 eV above r²SCAN's, whose gap is 5.33 eV with the supercell's settings. Unless it is said below, a deep level stays put while those edges move, so its depth changes by that edge's shift.", "The formation energies and levels are from single points in our DFT code with r²SCAN, at the same k-point, on the structures that VASP relaxed: the perfect cell's and the defect's at charges of +3, +2, +1, 0 and −1. The elements' energies are our DFT code's too, as the chemical potentials are. The structures, the spins, the orbitals that decide which states count and the relaxation that follows a capture are VASP's. So are r²SCAN's own gap and band edges above.", "At a charge of −1, it has 1 S at 1.49 Å, where O had 1 S at 1.47 Å. At a charge of 0, with one unpaired electron and 65% of the atoms' spin on one N, it has 1 S at 1.54 Å, where O had 1 S at 1.47 Å. At a charge of +2, with one unpaired electron and 82% of the atoms' spin on one N and one O, it has 1 O at 1.32 Å, where O had 1 S at 1.47 Å (of which 1 S is now 1.68 Å away), and lies 0.7 Å off the site, and one O atom has moved 1.7 Å towards the defect's site. At a charge of +3, it has 2 O at 1.40 Å, where O had 1 S at 1.47 Å (of which 1 S is now 1.99 Å away), and lies 1.1 Å off the site, and 2 O atoms have moved 0.9 to 1.1 Å towards the defect's site.", "At a charge of 0 the defect can capture an electron from the conduction-band bottom, which frees 4.90 eV. The energy that the atoms then give to phonons is too sensitive to the small forces that were left on the initial structure, so it isn't given, and nor is what follows from it. Any error in HSE06's gap passes into these energies.", "Much of the conduction-band bottom lies on La, whose 4f levels r²SCAN misplaces, so the defect's levels are less sure than usual.", "The closed shell at a charge of +1 came out unstable beside a stable open one, from whose structure it wasn't started. So a lower form or spin of it may have been missed, and its energy and levels aren't settled.", "These numbers aren't settled, and are only for information. With the Fermi level at the valence-band top, the formation energy came out at 2.45 eV at a charge of +1.", "N₂ and O₂ are taken as no richer than at 1000 K and 1 bar, and all else is at 0 K. With the Fermi level near enough to the valence-band top, or less than 1.29 eV below the conduction-band bottom, its energy is below zero, so it would form until it had pushed the Fermi level back.", "Its structure at a charge of +1 isn't described here, and may differ by bonds that are broken or made. No charge more positive than +3 was calculated, though it may reach one, so a level may be missing, and the formation energy too high. Only the nearest neighbours are listed, so longer bonds may be left out. HSE06 often makes so wide a gap too narrow, by a few tenths of an eV or, in the widest, by over 2 eV, so levels may lie further from one edge or both than is given, and one just inside the true gap may be missed. The edges' error also passes into the formation energies of charged states, and of those with a shallow or localised carrier.", "With two or more holes, this defect may have a lower structure than the search found, since the atoms around it can then bond or move in more ways than were tried. So the values that this is likeliest to change aren't given, and the others are for the structures that were found."]}, "run_times": {"this_property": ["Our DFT code, r²SCAN single point, 7 runs: from 9 s (18 atoms, 36 k-points) to 55 s (72 atoms, 1 k-point, spin-polarised) on 4 vCPUs, summing to 3.6 min.", "Our DFT code, HSE06 single point with band energies (18 atoms, 30 k-points, bands at 3 k-points): 90 s on 16 vCPUs (AMD EPYC).", "Our DFT code, r²SCAN single point with band energies (18 atoms, 80 k-points, bands at 4 k-points): 16 s on 4 vCPUs (AMD EPYC).", "Our DFT code, r²SCAN DFPT Γ-point phonons, permittivity and Born charges with their ground state (18 atoms, 36 k-points, further k-points of its own for the field's response): 34 s on 16 vCPUs (AMD EPYC).", "pydefect, finite-size charge corrections, 23 runs: 2 to 4 s each on 4 vCPUs, summing to 62 s.", "Its runs, timed or not, include those on the perfect crystal, and any on an element, but not those behind its hull of competing phases."]}}